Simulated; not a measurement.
{"formula": "KTlSiS3", "space_group": "C2/m", "property": "relaxed structure and formation energy", "method": {"name": "r²SCAN+rVV10", "program": "our DFT code"}, "notes": ["A learned potential took the relaxation's first steps, and DFT finished it. No distortion of lower symmetry was looked for, except any that an order of spins or orbitals brings, so the crystal may be unstable against one.", "The values with spin–orbit coupling rest on a further run, with no atom moved. All the others leave it out. In our tests on six compounds, our DFT code and VASP differed by 0.01 eV per atom on average in the coupling's effect on the formation energy.", "The hull is built from a list of measured and predicted phases of these elements, in the same method. Most of those were relaxed by a learned potential and then loosely by DFT, which in a few left the potential's cell as it was.", "Without spin–orbit coupling, which lowers free atoms of Tl, Pb, Bi and Po, the cohesive energy is too high.", "A label such as S1 counts that element's sites, in the structure's order.", "The formation energy is relative to bcc K, hcp Tl, diamond Si and orthorhombic S₈.", "Our list of phases has no other structure of this formula, so none was compared.", "The gap in r²SCAN+rVV10 is typically 20 to 30% too narrow, by our tests."], "values": {"formation_energy_eV_per_atom": -1.001, "energy_above_hull_meV_per_atom": 0, "cohesive_energy_eV_per_atom": 3.89, "band_gap_eV": 2.51, "gap_is_direct": false, "least_direct_gap_eV": 2.9, "density_g_per_cm3": 3.85, "volume_Å3_per_atom": 26.46, "magnetic_order": "none", "formation_energy_with_spin_orbit_eV_per_atom": -0.976, "band_gap_with_spin_orbit_eV": 2.44, "least_direct_gap_with_spin_orbit_eV": 2.71, "dimensions_of_bonding": 3, "is_polar": false, "nearest_neighbours_Å": {"Si–S": 2.08, "Tl–S": 2.96, "K–S": 3.22}, "neighbours": {"K": "7 S at 3.22 to 3.61 Å [2 more S at 4.03 Å]", "Tl": "7 S at 2.96 to 3.51 Å", "Si": "4 S (1 at 2.08, 1 at 2.09 and 2 at 2.18 Å) [SiS₄ tetrahedron, angles 96 to 115°]", "S1": "2 Si at 2.18 Å (84° apart), 2 Tl at 3.51 Å and 2 K at 3.61 Å", "S2": "1 Si at 2.08 Å, 3 Tl (1 at 3.08 and 2 at 3.31 Å) and 2 K at 3.22 and 3.29 Å", "S3": "1 Si at 2.09 Å, 2 Tl at 2.96 and 3.28 Å and 3 K (1 at 3.23 and 2 at 3.34 Å)"}, "shortest_distances_of_other_pairs_Å": {"Si–Si": 2.93, "Tl–Si": 3.58, "K–Tl": 3.91, "K–Si": 3.93, "Tl–Tl": 3.96}, "lowest_mixture_of_other_formulas": [{"formula": "K2SiS3", "space_group": "C2/m", "share_of_atoms": 0.5, "formation_energy_eV_per_atom": -1.309, "structure_is_by_analogy": true}, {"formula": "Tl2SiS3", "space_group": "P-1", "share_of_atoms": 0.5, "formation_energy_eV_per_atom": -0.691, "structure_is_from": "the Materials Project"}], "energy_above_that_mixture_meV_per_atom": -1}, "structure": {"cell": {"a": 12.579, "b": 6.614, "c": 9.118, "beta": 123.18}, "sites": [["K", "4i", 0.1997, 0, 0.8186], ["Tl", "4i", 0.399, 0, 0.6071], ["Si", "4i", 0.1124, 0, 0.1798], ["S", "4g", 0, 0.2443, 0], ["S", "4i", 0.1064, 0, 0.4035], ["S", "4i", 0.2948, 0, 0.2268]], "relaxed_in": "r²SCAN+rVV10", "before_relaxation": {"source": "a calculated one from the Open Quantum Materials Database", "space_group": "P-1", "cell": {"a": 6.71, "b": 7.247, "c": 8.467, "alpha": 88.36, "beta": 67.86, "gamma": 63.71}, "sites": [["K", "2i", 0.1111, 0.0657, 0.185], ["Tl", "2i", 0.2919, 0.3082, 0.5999], ["Si", "2i", 0.4344, 0.4513, 0.1768], ["S", "2i", 0.2287, 0.6777, 0.4013], ["S", "2i", 0.2485, 0.5193, 0.0011], ["S", "2i", 0.4541, 0.8583, 0.7779]]}}, "notes_on_the_results": {"notes": ["The crystal's relaxation began in space group P-1 with 12 atoms in the primitive cell, and ended within 0.03 Å of the higher symmetry of space group C2/m.", "Through its 7 S, Tl shares edges with 4 Tl and 3 Si, and corners with 2 Tl and 3 Si. Through its 4 S, Si shares edges with 3 Tl and 1 Si, and corners with 3 Tl. That count leaves out K.", "No moments survive from a start with parallel spins.", "The band gap is indirect, from the zone-boundary point k = (0.5, 0.5, 0) to the zone-boundary point k = (0, 0, 0.5). The least direct gap lies at the zone-boundary point k = (0.5, 0.5, 0). Here k is in the reciprocal axes of the conventional cell."], "on_the_method": {"known_error": "On compounds with a large volume per atom in our tests, it missed measured formation enthalpies by 0.06 eV per atom and volumes by 1.7% on average. Its competing phases and elements may have used any of our builds. Put on one zero, their energies agreed within 0.13 meV per atom in nine of ten, but about one magnetic run in fifty ended in another state."}}, "run_times": {"relaxation_and_ground_state": ["The learned potential PET-MAD, first guess at the structure, which DFT may not use (12 atoms): 19 s on 4 vCPUs (AMD EPYC).", "Our DFT code, r²SCAN+rVV10 single point (12 atoms, 40 k-points, spin-polarised): 7 s on 16 vCPUs (AMD EPYC).", "Our DFT code, r²SCAN+rVV10 single point (12 atoms, 3×3×3 k-mesh): 15 s on 4 vCPUs (Intel Xeon).", "Our DFT code, r²SCAN+rVV10 relaxation, 2 runs (12 atoms): 14 s (40 k-points, 9 steps) and 19 s (140 k-points, 2 steps) on 16 vCPUs (Intel Xeon).", "Our DFT code, r²SCAN+rVV10 single point with band energies, 2 runs (12 atoms, 40 k-points): 10 s (bands at 155 k-points) and 11 s (bands at 82 k-points) on 16 vCPUs (Intel Xeon).", "Our DFT code, r²SCAN+rVV10+SOC single point with band energies (12 atoms, 3×3×3 k-mesh, bands at 13 k-points): 13 s on 16 vCPUs (Intel Xeon).", "Together these used 22 vCPU-minutes."]}}